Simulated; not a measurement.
{"formula": "CaPt2Zn4", "space_group": "P4_2/mnm", "property": "plasma frequency and Fermi velocity", "method": {"name": "r²SCAN", "program": "The DFT code and BoltzTraP2 26.3.1", "known_error": "In our tests on 28 metals, its plasma frequencies missed the measured ones by 13% in the median and were mostly too high, most of all in the magnets Fe and FeSn, at 1.7 and 2.6 times the measured."}, "notes": ["BoltzTraP2 interpolated the bands from 3913 irreducible k-points. The sums over the Fermi surface are at 300 K, without spin–orbit coupling. The plasma frequency is Drude's, unscreened. All electrons are taken to have one mean free path λ, which isn't calculated. Correlations that make electrons heavier are left out."], "values": {"plasma_frequency_eV": 5.88, "rms_fermi_velocity_1e5_m_per_s": 9.04, "resistivity_times_mean_free_path_1e-16_ohm_m2": 13.4, "lowest_plasma_frequency_eV": 5.3, "highest_plasma_frequency_eV": 6.9, "resistivity_times_mean_free_path_along_best_axis_1e-16_ohm_m2": 9.73, "resistivity_times_mean_free_path_along_worst_axis_1e-16_ohm_m2": 16.4}, "structure": {"cell": {"a": 7.527, "c": 4.184}, "sites": [["Ca", "2a", 0, 0, 0], ["Pt", "4f", 0.2785, 0.2785, 0], ["Zn", "8i", 0.1466, 0.5955, 0]], "relaxed_in": "r²SCAN", "starting_structure": "a calculated one from the Alexandria database"}, "ground_state": {"method": "r²SCAN", "program": "dft", "energy_above_hull_meV_per_atom": 0, "magnetic_order": "none"}, "notes_on_the_results": {"notes": ["The plasma frequency is 5.30 eV in the ab plane and 6.90 along c, with a root mean square of 5.88. On their own k-mesh, these sums have 0.27 states per eV and atom at the Fermi level.", "The resistivity times λ is 16.4 × 10⁻¹⁶ Ω m² in the ab plane and 9.73 along c, with a harmonic mean of 13.4."]}, "run_times": {"this_property": ["r²SCAN single point with band energies, 8 runs (14 atoms, 180 k-points): from 19 s (bands at 42 k-points) to 4.2 min (bands at 320 k-points) on 4 vCPUs, summing to 11 min.", "r²SCAN single point with band energies, 4 runs (14 atoms, 180 k-points): from 20 s (bands at 320 k-points) to 38 s (bands at 978 k-points) on 16 vCPUs (AMD EPYC), summing to 2.0 min.", "r²SCAN single point with band energies, 3 runs (14 atoms, 180 k-points): from 3 s (bands at 320 k-points) to 4 s (bands at 978 k-points) on one H100 GPU, summing to 11 s.", "BoltzTraP2, band interpolation and Boltzmann transport, 5 runs (14 atoms, 8 bands): from 10 s (42 irreducible k-points) to 24 s (1,440 irreducible k-points) on 4 vCPUs (AMD EPYC), summing to 73 s.", "BoltzTraP2, band interpolation and Boltzmann transport (14 atoms, 8 bands, 3,913 irreducible k-points): 1.9 min on 32 vCPUs (AMD EPYC).", "Together these used 2.4 vCPU-hours and 11 s of an H100."]}}